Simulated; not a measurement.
{"formula": "MgAg2Sb", "space_group": "I4/mmm", "property": "Bader charges", "method": {"name": "r²SCAN, with Bader's analysis of the density", "program": "our DFT code", "known_error": "In our tests on over 100 crystals, our DFT code's and VASP's mean charges of an element differed by 0.01 e in the median, and by about 0.3 e at most, in perchlorates, where our DFT code's match a calculation with all the electrons."}, "notes": ["A Bader charge is not an oxidation state: in a salt it's usually smaller, and in an alloy it also counts how the atoms share the space.", "Our own script averages the atoms' charges, and gives any maximum of the density on a bond between two like atoms of a non-metal or metalloid to those atoms.", "Electrons between the atoms, as in an electride, count as an atom's unless the density has a maximum there.", "The values leave out spin–orbit coupling."], "structure": {"cell": {"a": 4.234, "c": 8.926}, "sites": [["Mg", "2a", 0, 0, 0], ["Ag", "4d", 0, 0.5, 0.25], ["Sb", "2b", 0, 0, 0.5]], "relaxed_in": "r²SCAN", "starting_structure": "a calculated one from the Alexandria database"}, "values": {"mean_charges_e": {"Mg": 1.59, "Ag": -0.36, "Sb": -0.86}, "mean_basin_volumes_Å3": {"Mg": 6.5, "Ag": 21.8, "Sb": 29.9}}, "ground_state": {"method": "r²SCAN", "program": "our DFT code", "energy_above_hull_meV_per_atom": 138, "magnetic_order": "none"}, "run_times": {"this_property": ["Our DFT code, r²SCAN single point with Bader charges (4 atoms, 3,200 k-points): 46 s on 4 vCPUs (Intel Xeon)."]}}